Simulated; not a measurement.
{"material": "amorphous SiO₂/largely crystalline HfO₂ with an oxide layer of 75% Sn and 25% Lu", "family": "dipole layers between amorphous silica and largely crystalline hafnia", "design": {"dopant": "Lu", "codopant": "Sn", "share": 75}, "added_cations_1e14_per_cm2": {"Lu": 1.81, "Sn": 5.44}, "method": "Learned potentials made this structure. NEP89 quenched the two films, and PET-MAD relaxed them, and then, with every mass set to 25 u, melted the middle of the stack at 5000 K, held it at 3200 K for 4.5 ps, cooled it to 1400 K in 9 ps and then to 100 K, and relaxed it. r²SCAN at 500 eV (PAW, Γ point, dipole correction) then relaxed it for up to 12 steps, towards 0.12 eV/Å. Atoms tagged 0 stayed where the potentials put them, and those tagged 2 moved as one body. The undoped stacks' and crystalline oxides' values were calculated beforehand in the DFT code, with the same PAW files. A threshold shift is the vacuum step of a blank, which is the same stack with a layer of HfO₂, less this stack's.", "check_against_measurements": "This method missed its check: for six elements, differences between mean shifts were 0.32 V off, where 0.25 was allowed and predicting no change gives 0.44. That supports a large change's direction, and not its size. The other quantities are unchecked. No measured shift was compared for Lu. No measured shift was compared for Sn.", "limits": "There is no silicon channel, gate metal or fixed charge, and the layer was put at the interface by hand. The potentials have no explicit long-range electrostatics. PET-MAD's energies favour large dipoles more than r²SCAN's do, so it probably exaggerates differences between layers. The slab's free faces can set its gap. The melt's height is fixed by an assumed volume for each oxide, which the added thickness mostly repeats.", "note": "This is one small glass. Its step scatters from glass to glass by 0.6 to 1.2 V, depending on the layer, so only the mean of many is a prediction. A state's shares are as the DFT code divides it among the atoms, and another division would give other shares.", "zero_of_the_shifts": "The blank only adds HfO₂ to HfO₂, which should shift nothing, yet its vacuum step lies 0.26 ± 0.05 V from that of the stack with no layer, for an unknown cause. So the zero of these shifts is unsure by about that much, and those from the blank were mostly more negative than the measured ones. This layer's mean shift is negative from the blank and positive from the stack with no layer, so the calculation doesn't show which way it moves a threshold.", "threshold_shift_of_all_cells_V": {"mean": -0.09, "standard_error": 0.071, "cells": 122, "mean_from_the_stack_with_no_layer": 0.162}, "r2SCAN": {"vacuum_step_hafnia_less_silica_eV": 0.848, "slab_gap_eV": 2.316, "highest_filled_state_shares": {"O": 0.95, "Si": 0.0, "Hf": 0.05, "Lu": 0.0, "Sn": 0.0}, "lowest_empty_state_shares": {"O": 0.58, "Si": 0.04, "Hf": 0.02, "Lu": 0.01, "Sn": 0.35}, "threshold_shift_V": -2.524, "largest_force_left_eV_per_angstrom": 1.497, "dopants": {"Lu": {"effective_coordination_number": 5.24, "oxygen_bond_angstrom": 2.223, "share_of_its_oxygens_on_Si": 0.46, "share_of_its_oxygens_on_Hf": 0.38}, "Sn": {"effective_coordination_number": 4.93, "oxygen_bond_angstrom": 2.012, "share_of_its_oxygens_on_Si": 0.43, "share_of_its_oxygens_on_Hf": 0.43}}, "Si_O_Si_bridges": 41, "oxygens_on_one_Si": 15, "O_O_bonds": 0}, "structure_from_the_learned_potentials": {"cell_angstrom": [10.5, 10.5, 29.0], "elements": "O O O O Si O O Si Si Si O O Si O O O O Si Si O O O O O Si Si O Si O O O O O Si Si Si O Si Si Si Si O O O O O O Si O O O O O O O O O O Si Si Si O O Si O O Si O O O Si O O O Hf O O Hf O O O Hf O O Hf O Hf Hf O O O O Hf Hf Hf O O O Hf Hf O O O O O O O Hf Hf Hf Hf O O Hf Hf O O O O Hf O O Hf Hf O Hf O Hf O O O Hf O O O O O O Hf O O O O O O Lu O O Lu O O Sn O O O O Sn Sn Sn Sn O Sn O O O O O", "tags": "01001011111001110110111010011010100000000111001001101010000100000110111021211212122221222112111221122222221111111222111112112112121212122222121111111111111111111111111", "positions_angstrom": [[6.782, 2.084, 7.272], [5.258, 7.985, 12.486], [2.41, 1.189, 8.069], [6.141, 0.869, 5.032], [1.325, 9.285, 14.745], [6.708, 7.78, 6.301], [4.898, 10.33, 13.602], [0.473, 5.201, 11.084], [9.42, 6.233, 8.948], [3.989, 8.886, 13.402], [4.025, 8.148, 14.876], [4.824, 8.987, 5.153], [7.979, 6.825, 6.719], [5.53, 2.48, 11.715], [4.549, 6.085, 9.781], [7.263, 9.515, 11.518], [10.348, 5.186, 7.954], [2.382, 0.499, 9.536], [6.882, 8.334, 12.566], [9.706, 1.882, 7.675], [1.221, 1.112, 10.471], [2.492, 9.872, 13.692], [7.215, 8.714, 14.099], [5.014, 4.557, 7.469], [4.795, 2.128, 10.295], [10.426, 5.354, 6.339], [1.465, 5.712, 5.887], [0.864, 6.874, 16.37], [2.126, 9.435, 9.13], [2.702, 5.34, 8.164], [1.976, 5.388, 11.539], [10.083, 3.88, 5.782], [0.12, 6.456, 10.027], [9.359, 0.531, 8.509], [7.016, 2.098, 5.659], [4.957, 0.007, 5.76], [5.346, 5.989, 5.211], [6.513, 0.741, 8.129], [1.21, 9.049, 7.792], [5.143, 7.518, 5.82], [9.977, 2.309, 6.128], [8.259, 5.559, 9.897], [9.719, 1.778, 12.244], [2.007, 9.789, 16.144], [9.336, 6.486, 5.843], [7.905, 10.429, 8.148], [3.738, 0.9, 10.323], [2.366, 6.455, 7.038], [0.948, 1.643, 5.793], [3.16, 2.579, 15.529], [6.116, 1.331, 9.604], [7.331, 5.355, 6.908], [8.565, 0.229, 15.871], [8.602, 1.874, 5.319], [4.183, 3.425, 9.564], [1.222, 7.476, 7.583], [6.362, 3.542, 5.259], [3.753, 7.246, 6.684], [2.174, 0.802, 6.473], [8.182, 5.559, 11.572], [5.979, 4.816, 6.189], [10.334, 9.829, 8.068], [5.356, 10.391, 7.358], [4.13, 4.898, 8.786], [1.809, 9.721, 6.445], [0.989, 1.765, 14.653], [5.743, 3.918, 12.668], [3.577, 0.885, 5.653], [9.246, 1.21, 9.985], [7.225, 4.329, 12.064], [10.466, 2.054, 10.858], [8.545, 7.534, 8.038], [7.638, 5.548, 22.141], [2.281, 3.471, 18.275], [2.386, 6.668, 22.438], [4.349, 7.35, 18.192], [9.528, 3.942, 17.334], [9.388, 1.416, 22.439], [5.763, 9.384, 20.03], [7.636, 8.075, 21.949], [4.248, 5.006, 17.024], [4.136, 4.084, 23.538], [4.128, 2.827, 21.955], [5.886, 8.04, 23.901], [2.386, 1.419, 22.439], [9.292, 7.21, 20.223], [5.888, 6.666, 22.433], [4.135, 9.333, 23.536], [2.389, 5.234, 23.968], [6.354, 1.772, 15.885], [0.651, 5.812, 19.077], [0.633, 8.074, 21.952], [7.384, 8.061, 19.798], [3.668, 8.77, 16.718], [4.054, 2.899, 19.654], [5.889, 5.232, 23.961], [0.634, 2.825, 21.957], [7.436, 6.63, 18.347], [4.894, 3.292, 16.113], [5.887, 1.417, 22.438], [9.387, 2.789, 23.909], [2.384, 8.041, 23.907], [5.886, 10.481, 23.964], [2.387, 10.483, 23.965], [4.136, 0.302, 22.146], [7.636, 2.824, 21.954], [7.56, 9.622, 18.451], [5.752, 0.306, 18.459], [7.753, 2.803, 19.911], [0.84, 0.685, 19.686], [3.938, 8.485, 19.884], [6.131, 3.921, 19.545], [10.427, 9.778, 14.13], [0.636, 9.33, 23.536], [7.637, 9.329, 23.534], [9.387, 10.479, 23.966], [1.4, 5.318, 16.376], [2.516, 6.939, 20.282], [7.677, 0.982, 13.59], [9.276, 5.598, 18.403], [8.793, 4.386, 19.915], [7.637, 0.3, 22.147], [2.539, 5.469, 18.289], [5.665, 5.546, 18.469], [9.386, 8.038, 23.904], [0.733, 7.823, 19.697], [9.304, 2.885, 15.04], [7.638, 4.083, 23.534], [5.841, 1.536, 20.265], [9.386, 5.232, 23.963], [3.901, 9.976, 18.432], [0.637, 4.081, 23.541], [2.496, 1.631, 20.312], [5.885, 2.792, 23.906], [4.754, 2.119, 17.936], [0.637, 0.298, 22.146], [0.639, 5.547, 22.148], [2.385, 2.791, 23.911], [9.388, 6.666, 22.434], [4.128, 8.077, 21.952], [9.481, 1.386, 20.328], [4.136, 5.55, 22.146], [5.83, 6.83, 20.32], [10.264, 9.496, 18.965], [9.89, 7.012, 16.984], [7.54, 1.005, 11.564], [0.284, 3.603, 10.518], [7.809, 1.719, 18.126], [1.004, 3.074, 16.502], [4.602, 4.947, 12.316], [5.654, 3.6, 14.212], [3.702, 6.48, 11.569], [6.656, 4.35, 16.923], [5.502, 9.833, 16.551], [1.13, 7.66, 14.968], [7.609, 6.948, 12.1], [6.545, 10.418, 14.92], [7.963, 2.952, 16.438], [9.64, 1.088, 14.226], [9.127, 0.105, 17.735], [3.94, 4.886, 19.601], [2.814, 1.556, 13.752], [9.702, 5.296, 12.114], [0.31, 1.295, 17.82], [2.924, 8.089, 12.306], [2.014, 9.44, 20.039], [1.897, 7.525, 17.544]]}, "structure_after_r2SCAN": {"cell_angstrom": [10.5, 10.5, 29.0], "elements": "O O O O Si O O Si Si Si O O Si O O O O Si Si O O O O O Si Si O Si O O O O O Si Si Si O Si Si Si Si O O O O O O Si O O O O O O O O O O Si Si Si O O Si O O Si O O O Si O O O Hf O O Hf O O O Hf O O Hf O Hf Hf O O O O Hf Hf Hf O O O Hf Hf O O O O O O O Hf Hf Hf Hf O O Hf Hf O O O O Hf O O Hf Hf O Hf O Hf O O O Hf O O O O O O Hf O O O O O O Lu O O Lu O O Sn O O O O Sn Sn Sn Sn O Sn O O O O O", "tags": "01001011111001110110111010011010100000000111001001101010000100000110111021211212122221222112111221122222221111111222111112112112121212122222121111111111111111111111111", "positions_angstrom": [[6.782, 2.084, 7.272], [5.269, 8.139, 12.371], [2.41, 1.189, 8.069], [6.141, 0.869, 5.032], [1.373, 8.984, 14.49], [6.708, 7.78, 6.301], [4.78, 10.287, 13.876], [0.398, 5.117, 11.036], [9.419, 6.228, 8.938], [4.041, 8.676, 13.355], [4.099, 7.948, 14.817], [4.824, 8.987, 5.153], [7.979, 6.825, 6.719], [5.531, 2.405, 11.75], [4.544, 6.066, 9.802], [7.301, 9.533, 11.432], [10.348, 5.186, 7.954], [2.404, 0.491, 9.528], [6.901, 8.357, 12.472], [9.706, 1.882, 7.675], [1.259, 1.125, 10.465], [2.509, 9.656, 13.409], [7.228, 8.661, 14.012], [5.014, 4.557, 7.469], [4.822, 2.113, 10.295], [10.426, 5.354, 6.339], [1.465, 5.712, 5.887], [1.011, 6.66, 16.256], [2.139, 9.43, 9.126], [2.702, 5.34, 8.164], [1.916, 5.143, 11.488], [10.083, 3.88, 5.782], [0.108, 6.429, 10.034], [9.359, 0.531, 8.509], [7.016, 2.098, 5.659], [4.957, 0.007, 5.76], [5.346, 5.989, 5.211], [6.513, 0.741, 8.129], [1.21, 9.049, 7.792], [5.143, 7.518, 5.82], [9.977, 2.309, 6.128], [8.247, 5.532, 9.852], [9.815, 1.71, 12.272], [2.194, 9.67, 15.831], [9.336, 6.486, 5.843], [7.905, 10.429, 8.148], [3.763, 0.888, 10.32], [2.366, 6.455, 7.038], [0.948, 1.643, 5.793], [3.386, 2.362, 15.58], [6.132, 1.346, 9.597], [7.331, 5.355, 6.908], [8.775, -0.031, 15.854], [8.602, 1.874, 5.319], [4.208, 3.424, 9.584], [1.222, 7.476, 7.583], [6.362, 3.542, 5.259], [3.753, 7.246, 6.684], [2.174, 0.802, 6.473], [8.148, 5.546, 11.518], [5.979, 4.816, 6.189], [10.334, 9.829, 8.068], [5.356, 10.391, 7.358], [4.13, 4.898, 8.786], [1.809, 9.721, 6.445], [1.21, 1.53, 14.576], [5.808, 3.824, 12.703], [3.577, 0.885, 5.653], [9.266, 1.169, 9.997], [7.208, 4.297, 11.99], [10.473, 2.009, 10.852], [8.545, 7.534, 8.038], [7.774, 5.349, 22.123], [2.378, 3.345, 18.223], [2.522, 6.468, 22.42], [4.494, 7.168, 18.19], [9.722, 3.866, 17.277], [9.524, 1.216, 22.421], [5.851, 9.212, 19.996], [7.772, 7.875, 21.931], [4.422, 4.859, 17.028], [4.272, 3.884, 23.52], [4.264, 2.628, 21.936], [6.023, 7.84, 23.882], [2.522, 1.219, 22.421], [9.407, 7.05, 20.172], [6.024, 6.466, 22.414], [4.272, 9.133, 23.517], [2.525, 5.034, 23.949], [6.559, 1.648, 15.907], [0.777, 5.771, 18.959], [0.77, 7.874, 21.933], [7.508, 7.919, 19.807], [3.878, 8.475, 16.727], [4.216, 2.745, 19.683], [6.026, 5.032, 23.943], [0.771, 2.625, 21.938], [7.561, 6.527, 18.328], [5.125, 3.179, 16.175], [6.024, 1.217, 22.419], [9.524, 2.589, 23.891], [2.52, 7.841, 23.889], [6.023, 10.281, 23.946], [2.524, 10.283, 23.947], [4.272, 0.102, 22.127], [7.772, 2.624, 21.935], [7.716, 9.508, 18.482], [5.862, 0.124, 18.462], [7.893, 2.632, 19.907], [0.987, 0.546, 19.686], [4.021, 8.332, 19.905], [6.247, 3.754, 19.592], [10.493, 9.562, 13.956], [0.773, 9.13, 23.518], [7.774, 9.129, 23.516], [9.524, 10.279, 23.948], [1.589, 5.13, 16.276], [2.646, 6.775, 20.225], [7.805, 0.879, 13.608], [9.391, 5.514, 18.347], [8.914, 4.225, 19.798], [7.774, 0.1, 22.129], [2.682, 5.327, 18.261], [5.83, 5.398, 18.523], [9.522, 7.838, 23.886], [0.835, 7.688, 19.781], [9.547, 2.644, 15.114], [7.775, 3.883, 23.516], [5.982, 1.343, 20.222], [9.522, 5.032, 23.945], [3.989, 9.766, 18.335], [0.774, 3.881, 23.522], [2.644, 1.471, 20.264], [6.022, 2.592, 23.887], [4.898, 1.954, 17.934], [0.774, 0.098, 22.128], [0.775, 5.347, 22.129], [2.522, 2.592, 23.893], [9.525, 6.466, 22.416], [4.264, 7.877, 21.933], [9.599, 1.191, 20.288], [4.272, 5.351, 22.128], [5.974, 6.658, 20.3], [10.468, 9.318, 18.87], [10.022, 6.807, 16.812], [7.601, 1.014, 11.604], [0.145, 3.556, 10.445], [8.008, 1.59, 18.096], [1.096, 2.958, 16.463], [4.613, 4.808, 12.393], [5.836, 3.523, 14.239], [3.575, 6.185, 11.56], [6.85, 4.199, 16.97], [5.681, 9.615, 16.536], [1.23, 7.416, 14.817], [7.572, 6.943, 12.012], [6.745, 10.314, 14.986], [8.171, 2.841, 16.464], [9.794, 0.898, 14.211], [9.277, -0.023, 17.754], [4.054, 4.722, 19.584], [3.022, 0.776, 14.589], [9.653, 5.264, 12.086], [0.463, 1.151, 17.79], [2.948, 7.75, 12.394], [2.159, 9.294, 20.075], [2.098, 7.378, 17.321]]}, "run_times": ["melt and quench of 2 cells with the learned potential PET-MAD, 64 runs (167 atoms): 2,305 to 6,877 s each on 4 vCPUs (AMD EPYC, Intel Xeon).", "r²SCAN relaxation, 128 runs (167 atoms): 154 to 1,148 s each on 16 vCPUs (AMD EPYC, Intel Xeon).", "HSE06 single point, 4 runs (167 atoms): 559 to 958 s each on 16 vCPUs (AMD EPYC, Intel Xeon)."]}